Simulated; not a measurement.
{"formula": "LaNb7O12", "space_group": "P2_1/c", "property": "point defect", "of": {"defect": "N on O's site", "site": ["O", "2c", 0, 0, 0.5]}, "method": {"name": "r²SCAN supercell at one k-point, searched from several starting structures in PBEsol, relaxed in VASP, given its energies by single points in our DFT code, corrected for its size, and set against HSE06's band edges", "program": "VASP 6.6.1 for the supercells' structures, with our DFT code for their energies, our DFT code for the band edges and the permittivity, and pydefect 0.10.1 for the correction", "known_error": "Twenty-four acceptors' levels were 0.26 eV from measured ones on average, and mostly too deep; formation energies were 0.5 eV off for Schottky and Frenkel pairs, nearly all in halides, and a like calculation of neutral oxygen vacancies was 0.8 eV off. All those tests but the oxygen vacancies' had VASP's energies for the supercells, and not our DFT code's. The cells weren't relaxed again in our DFT code, which would usually change the energies only slightly."}, "notes": ["N₂ and O₂ are taken as no richer than at 1000 K and 1 bar, and all else is at 0 K.", "Only the nearest neighbours are listed, so longer bonds may be left out."], "caution": "Some of these results are doubtful; see the notes after them.", "structure": {"cell": {"a": 10.797, "b": 9.226, "c": 10.341, "beta": 104.35}, "sites": [["La", "4e", 0.3335, 0.017, 0.0508], ["Nb", "4e", -0.0001, 0.1146, 0.8398], ["Nb", "4e", 0.1489, 0.6273, 0.9613], ["Nb", "4e", 0.1553, 0.1254, 0.6176], ["Nb", "4e", 0.2799, 0.1159, 0.4075], ["Nb", "4e", 0.2824, 0.6235, 0.2324], ["Nb", "4e", 0.4118, 0.6343, 0.0319], ["Nb", "4e", 0.419, 0.1192, 0.6846], ["O", "2a", 0, 0, 0], ["O", "2c", 0, 0, 0.5], ["O", "4e", 0.0043, 0.2323, 0.6839], ["O", "4e", 0.1363, 0.741, 0.621], ["O", "4e", 0.1388, 0.5056, 0.7839], ["O", "4e", 0.1508, 0.0089, 0.7937], ["O", "4e", 0.1508, 0.236, 0.9541], ["O", "4e", 0.2809, 0.7291, 0.4208], ["O", "4e", 0.2912, 0.2313, 0.2206], ["O", "4e", 0.4139, 0.7304, 0.6873], ["O", "4e", 0.4238, 0.2491, 0.0186], ["O", "4e", 0.4292, 0.502, 0.3562], ["O", "4e", 0.4309, 0.5007, 0.8621]], "relaxed_in": "r²SCAN", "starting_structure": "a calculated one from the Materials Project"}, "values": {"host_band_gap_eV": 1.21, "stable_charges": [0, -1], "further_charges_may_be_stable": true, "transition_levels": [{"charges": "0/-1", "above_valence_band_eV": null, "below_conduction_band_eV": null}], "formation_energy_with_fermi_level_at_valence_band_top_eV": {"0": null, "-1": 1.38}, "formation_energy_with_fermi_level_in_mid_gap_eV": 0.78, "growth_for_these_energies": {"favours_the_defect": "most", "chemical_potentials_from_elements_at_0_K_eV": {"N": -1.79, "O": -3.75}, "in_equilibrium_with": ["solid LaNb₃O₆ from our own calculations", "solid NbN from the Materials Project", "solid NbO₂ from the Materials Project"]}}, "ground_state": {"method": "r²SCAN", "program": "our DFT code", "energy_above_hull_meV_per_atom": 0, "magnetic_order": "none"}, "notes_on_the_results": {"notes": ["Charges from +1 to −1 were calculated, in a supercell of 80 atoms whose images lie 9.2 Å apart. There, at one mean-value k-point, away from Γ, VASP relaxed nine defect structures with PBEsol, and then, with r²SCAN, the best at each charge that the defect held. A relaxation stops, often at its first step in the second functional, once it is predicted to gain under 4 meV more in the first or 8 meV in the second, and that gain is counted. One that runs out of steps may have up to 50 meV left. The size correction (after Kumagai and Oba) uses a static permittivity of 24 to 39 by axis. Of three sites it is on the one that is lowest at a charge of −1, by 0.37 and 0.85 eV in PBEsol. Its other charges were started only there, and on another site its levels may differ. Of the 13 sites that O has, only three were calculated.", "Aligned by the mean electrostatic potential, HSE06's valence-band top lies 0.33 eV below r²SCAN's, and its conduction-band bottom 0.26 eV above r²SCAN's, whose gap is 0.61 eV with the supercell's settings. Unless it is said below, a deep level stays put while those edges move, so its depth changes by that edge's shift.", "The formation energies and levels are from single points in our DFT code with r²SCAN, at the same k-point, on the structures that VASP relaxed: the perfect cell's and the defect's at charges of +1, 0 and −1. The elements' energies are our DFT code's too, as the chemical potentials are. The structures, the spins, the orbitals that decide which states count and the band masses are VASP's. So are r²SCAN's own gap and band edges above.", "The level (0/−1) isn't settled: at a charge of 0, not every starting structure settled in the search for a distortion that traps its hole. It isn't known whether the defect can turn positive.", "At a charge of −1, it has 4 Nb at 2.08 to 2.11 Å, where O had 4 Nb at 2.11 to 2.15 Å.", "These further numbers aren't settled. A state at a charge of 0 isn't counted, since a carrier might trap itself more deeply. If it is counted, then by r²SCAN's own states, at +1, 0 and −1, (0/−1) lies 0.46 eV above the valence-band top.", "These numbers aren't settled, and are only for information. With the Fermi level at the valence-band top, the formation energy came out at 1.36 eV or less at a charge of 0. A bound isn't a run's energy, but that of the next charge with a weakly bound carrier added.", "The remaining notes are on the crystal's structure and ground state.", "At its size, the gap in r²SCAN is typically 20 to 40% too narrow, by our tests, and can be under half the real one."]}, "run_times": {"this_property": ["Our DFT code, r²SCAN single point, 5 runs (80 atoms): from 25 s (1 k-point, charged cell) to 94 s (12 k-points) on 4 vCPUs (Intel Xeon), summing to 4.1 min.", "Our DFT code, HSE06 single point (80 atoms, 6 k-points): 5.6 min on 32 vCPUs (AMD EPYC).", "Our DFT code, r²SCAN single point with band energies (80 atoms, 24 k-points, bands at 4 k-points): 76 s on 4 vCPUs (Intel Xeon 6975P-C).", "Our DFT code, r²SCAN DFPT Γ-point phonons, permittivity and Born charges with their ground state (80 atoms, 36 k-points, further k-points of its own for the field's response): 46 s on one H100 GPU.", "pydefect, finite-size charge corrections, 9 runs: 2 to 3 s each on 4 vCPUs, summing to 21 s.", "Its runs, timed or not, include those on the perfect crystal, and any on an element, but not those behind its hull of competing phases."]}}